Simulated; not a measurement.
{"material": "amorphous Sn₅₃Zn₂₄Ga₂₃ oxide", "family": "amorphous oxide semiconductors", "design": {"base": "Sn", "second": "Ga", "second_percent": 23, "third": "Zn", "third_percent": 24, "fourth": null, "fourth_percent": 0}, "nominal_atomic_percent": {"Ga": 8.7, "O": 62.19, "Sn": 20.04, "Zn": 9.07}, "method": "One cell of this glass, which learned potentials quenched from the melt and DFT then relaxed. One cell's values scatter about the glass's. Springs kept the hot anions from pairing. So fast a quench leaves more disorder than a real glass has, and the composition may really crystallise or unmix. VASP then calculated the cells in r²SCAN+rVV10 at one k-point, without spin. A cell counts as relaxed if no force is over 0.15 eV/Å. A learned potential proposes how the ions follow a strain or a field, and directions in which it slides are pinned. That can leave one cell's modulus a fifth too high. The moduli are Voigt's averages, an upper bound. Neighbours are counted within 1.32 times the cation's usual distance to its three nearest anions, and their means are over the cations. The mean bond length averages each kind of bond's median. The formation energy is from the elements' crystals and molecules, whose runs had their own cutoff and k-meshes, with no correction. The electrons' responses are plain r²SCAN's. ε∞ is from our DFT code, by perturbation theory on a 3×3×3 mesh, with the cells as VASP had relaxed them. The ions' part of κ is VASP's, with Born charges from a finite field at one k-point. The spectrum is VASP's, of independent electrons on a 3×3×3 mesh, with the empty bands raised by HSE06's shift. Tauc's line is fitted where α is 30,000 to 200,000 per cm, and no gap is given where it ends well below the cells' lowest transitions. The index is at 633 nm, from our DFT code's ε∞, with that spectrum's dispersion.", "check_against_measurements": {"summary": "Against measurements on dense films and bulk glasses of oxides and oxynitrides, this method's mean error, and its root-mean-square error in a change, were: density 1% low and 5% (45 cases); Young's modulus 18% low and 21% (29 cases); index 1% high and 3% (34 cases); dielectric constant κ 3% low and 37% (76 cases); Tauc gap 13% low and 23% (31 cases, and 1 with no value). Over amorphous materials of all sorts, they were 1% high and 2% for 50 bond lengths, and 1% high and 13% for 53 coordination numbers. No formation energy or thermal conductivity was compared. Those cases had ε∞ from VASP's finite field at one k-point, so the index and κ with our DFT code's ε∞ haven't been compared with measurements.", "properties": {"density": {"bar": "met", "least_change_taken_as_resolved": "12%"}, "Young's modulus": {"bar": "missed, with an error in a change of 21% (23% among films), against a bar of 11% and 64% for predicting no change", "least_change_taken_as_resolved": "26%"}, "refractive index": {"bar": "missed, with an error in a change of 4.1% among films, against a bar of 3.5% and 19% for predicting no change", "least_change_taken_as_resolved": "7%"}, "dielectric constant κ": {"bar": "missed, with an error in a change of 37% (45% among films), against a bar of 15% and 90% for predicting no change", "least_change_taken_as_resolved": "57%"}, "mean bond length": {"bar": "missed, with an error in a change of 2.7% among films, against a bar of 2% and 22% for predicting no change", "least_change_taken_as_resolved": "4%"}, "mean coordination number": {"bar": "missed, with an error in a change of 13% (15% among films), against a bar of 10% and 69% for predicting no change", "least_change_taken_as_resolved": "17%"}}}, "atoms_in_the_cell": {"Ga": 8, "O": 61, "Sn": 20, "Zn": 9}, "density_g_per_cm3": 6.066, "youngs_modulus_gpa": 129.289, "mean_coordination": 5.108, "mean_bond_length_angstrom": 2.011, "formation_energy_ev_per_atom": -1.777, "static_dielectric_constant": 13.14, "refractive_index": 2.07, "bulk_modulus_gpa": 107.666, "shear_modulus_gpa": 49.732, "electronic_dielectric_constant": 4.094, "hse06_gap_between_levels_at_gamma_ev": 2.692, "failures": [], "structure_from_the_learned_potential": {"cubic_cell_side_angstrom": 10.737, "positions_angstrom": {"Ga": [[6.211, 5.049, 0.202], [8.522, 0.063, 0.402], [3.8, 5.161, 3.11], [4.25, 5.062, 8.154], [6.019, 5.821, 5.374], [8.151, 7.787, 4.546], [7.832, 3.236, 5.798], [5.633, 9.55, 9.96]], "O": [[5.625, 8.503, 8.498], [3.214, 4.841, 6.625], [9.395, 4.006, 6.48], [2.767, 7.01, 8.21], [8.466, 8.218, 8.624], [2.229, 1.324, 9.592], [6.745, 6.84, 0.241], [9.497, 6.542, 4.227], [5.668, 3.383, 10.352], [3.942, 9.121, 10.623], [7.585, 2.466, 7.599], [4.637, 1.566, 4.842], [0.818, 4.571, 7.799], [6.351, 10.257, 4.586], [10.492, 6.957, 7.216], [7.895, 8.671, 2.933], [3.029, 2.213, 1.212], [6.133, 3.966, 5.454], [0.728, 9.631, 8.739], [9.886, 6.18, 10.021], [4.864, 5.113, 1.643], [4.242, 5.544, 9.915], [6.921, 9.689, 0.511], [8.626, 3.582, 3.897], [10.125, 0.892, 10.321], [5.379, 6.122, 7.203], [4.702, 3.182, 7.816], [1.007, 4.99, 5.106], [4.619, 8.563, 5.747], [7.696, 1.472, 10.047], [8.343, 1.526, 5.131], [0.127, 1.803, 7.532], [1.577, 7.468, 0.252], [10.204, 2.658, 1.636], [2.543, 6.538, 2.83], [7.78, 4.51, 1.219], [4.524, 6.219, 4.423], [7.679, 5.395, 8.548], [9.627, 3.482, 9.514], [2.954, 10.056, 4.215], [10.558, 5.663, 2.158], [9.546, 9.132, 0.488], [7.306, 7.02, 5.968], [5.016, 0.585, 9.752], [0.391, 1.905, 4.528], [3.45, 3.576, 3.885], [7.025, 6.194, 3.545], [1.604, 10.722, 1.043], [3.357, 10.311, 7.347], [2.352, 2.148, 6.424], [1.654, 4.035, 0.139], [4.843, 0.498, 1.979], [8.844, 10.668, 7.754], [5.018, 8.493, 2.707], [7.971, 0.791, 2.111], [5.992, 0.394, 7.128], [8.871, 9.138, 5.678], [1.965, 7.478, 5.304], [10.278, 0.032, 3.071], [0.667, 10.095, 6.272], [0.574, 8.528, 3.36]], "Sn": [[0.751, 6.574, 3.83], [10.032, 8.943, 7.464], [0.97, 10.34, 4.348], [1.68, 0.526, 7.783], [3.596, 8.013, 4.096], [0.703, 5.729, 0.362], [8.643, 5.233, 2.868], [6.941, 7.121, 7.948], [9.224, 1.717, 8.629], [6.021, 2.056, 8.84], [7.658, 10.712, 6.111], [9.628, 5.117, 8.262], [3.496, 0.335, 0.385], [1.629, 6.148, 6.807], [6.413, 10.086, 2.548], [9.416, 1.798, 3.344], [4.058, 3.184, 5.842], [4.563, 10.562, 5.732], [0.585, 3.211, 6.094], [0.99, 1.962, 0.438]], "Zn": [[3.314, 7.299, 10.161], [3.728, 3.871, 0.283], [0.743, 9.301, 10.667], [8.519, 7.591, 10.514], [6.027, 7.009, 2.062], [3.98, 1.916, 2.987], [9.729, 9.035, 2.4], [3.86, 8.381, 7.533], [8.629, 3.048, 0.396]]}}, "structure_relaxed_by_dft": {"cubic_cell_side_angstrom": 10.717, "positions_angstrom": {"Ga": [[6.215, 5.046, 0.169], [8.507, 0.064, 0.406], [3.791, 5.147, 3.095], [4.215, 5.054, 8.144], [6.003, 5.817, 5.361], [8.133, 7.771, 4.543], [7.81, 3.233, 5.783], [5.623, 9.523, 9.943]], "O": [[5.615, 8.492, 8.47], [3.202, 4.837, 6.59], [9.373, 4.011, 6.471], [2.761, 6.978, 8.201], [8.456, 8.194, 8.601], [2.222, 1.316, 9.575], [6.712, 6.854, 0.209], [9.487, 6.533, 4.224], [5.66, 3.372, 10.323], [3.934, 9.099, 10.624], [7.57, 2.468, 7.582], [4.65, 1.56, 4.842], [0.824, 4.559, 7.791], [6.346, 10.229, 4.586], [10.475, 6.942, 7.202], [7.885, 8.656, 2.926], [3.025, 2.213, 1.22], [6.109, 3.956, 5.44], [0.728, 9.615, 8.726], [9.869, 6.182, 9.999], [4.886, 5.112, 1.641], [4.23, 5.536, 9.91], [6.913, 9.664, 0.517], [8.594, 3.581, 3.888], [10.114, 0.899, 10.309], [5.363, 6.105, 7.196], [4.68, 3.17, 7.803], [0.997, 4.976, 5.085], [4.616, 8.54, 5.727], [7.678, 1.47, 10.028], [8.33, 1.517, 5.123], [0.118, 1.796, 7.509], [1.571, 7.462, 0.257], [10.189, 2.658, 1.646], [2.532, 6.52, 2.802], [7.784, 4.534, 1.194], [4.505, 6.217, 4.408], [7.65, 5.368, 8.576], [9.614, 3.481, 9.502], [2.953, 10.048, 4.201], [10.538, 5.652, 2.144], [9.535, 9.118, 0.481], [7.309, 6.995, 5.98], [5.0, 0.581, 9.738], [0.39, 1.903, 4.517], [3.442, 3.561, 3.874], [7.007, 6.189, 3.542], [1.601, 10.702, 1.069], [3.352, 10.28, 7.336], [2.352, 2.134, 6.408], [1.649, 4.024, 0.131], [4.839, 0.494, 1.981], [8.826, 10.646, 7.755], [5.008, 8.483, 2.697], [7.943, 0.807, 2.111], [5.983, 0.396, 7.128], [8.865, 9.124, 5.667], [1.962, 7.464, 5.287], [10.236, 0.025, 3.068], [0.669, 10.073, 6.249], [0.592, 8.514, 3.342]], "Sn": [[0.751, 6.56, 3.815], [10.018, 8.926, 7.45], [0.97, 10.337, 4.325], [1.677, 0.522, 7.762], [3.583, 8.008, 4.073], [0.706, 5.72, 0.356], [8.624, 5.232, 2.859], [6.924, 7.095, 7.952], [9.205, 1.72, 8.616], [6.005, 2.043, 8.815], [7.649, 10.687, 6.108], [9.607, 5.113, 8.25], [3.489, 0.335, 0.392], [1.622, 6.136, 6.787], [6.405, 10.067, 2.546], [9.39, 1.796, 3.34], [4.051, 3.177, 5.83], [4.558, 10.538, 5.729], [0.587, 3.207, 6.084], [0.989, 1.963, 0.44]], "Zn": [[3.311, 7.293, 10.154], [3.726, 3.857, 0.283], [0.746, 9.287, 10.655], [8.495, 7.585, 10.507], [5.988, 6.981, 2.042], [3.998, 1.914, 2.988], [9.719, 8.999, 2.389], [3.86, 8.343, 7.513], [8.606, 3.034, 0.41]]}}, "run_times": ["r²SCAN response to a field in our DFT code, 4 runs (98 to 103 atoms): 26 to 29 s each on one H100."]}